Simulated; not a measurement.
{"formula": "GaAlSb2", "space_group": "R3m", "property": "shifts of the vibrations at Γ with pressure", "method": {"name": "harmonic modes at Γ, from force constants by displacements in r²SCAN+rVV10, in cells with 2% less and more volume, with the shape and atoms relaxed", "program": "The DFT code, with our own scripts for the modes and their slopes", "known_error": "In our tests on 14 insulators without moments, half of 62 measured slopes, all under 10 cm⁻¹ per GPa, were met within 0.4, and nine in ten within 1.1."}, "notes": ["A Grüneisen parameter is −d ln ν/d ln V, and a slope is that times the frequency over the bulk modulus, both at zero pressure and 0 K.", "Under 50 cm⁻¹ neither a Grüneisen parameter nor a slope counts as a value, since a small error in the forces can change them much.", "In our tests, two codes' Grüneisen parameters differed by up to 0.15 for lines above 170 cm⁻¹, and mostly by up to 0.4 for those from 90 to 150, and none under 90 was compared. For a line near 90 cm⁻¹ that pressure softens fast, they were −5.9 and −4.4.", "Polar modes are taken at their transverse frequencies.", "The values leave out spin–orbit coupling.", "The remaining notes are on the crystal's structure and ground state.", "Without spin–orbit coupling, a narrow gap in r²SCAN+rVV10 of a compound of Sb, Te, Hg or Tl can be too wide as well as too narrow.", "With spin–orbit coupling a gap in r²SCAN+rVV10 is usually too narrow, so it needn't be nearer the real one than the gap without."], "values": {"highest_mode_slope_cm-1_per_GPa": 6.7, "highest_mode_gruneisen_parameter": 1.17, "least_gruneisen_parameter_of_modes_from_50_cm-1": 0.9, "modes": [{"frequency_cm-1": 48, "symmetry": "E", "allowed_in": "Raman and infrared", "gruneisen_parameter": null, "slope_cm-1_per_GPa": null, "kinetic_energy_and_motion": "Sb 73%, Ga 17%"}, {"frequency_cm-1": 155, "symmetry": "A1", "allowed_in": "Raman and infrared", "gruneisen_parameter": 0.9, "slope_cm-1_per_GPa": 2.5, "kinetic_energy_and_motion": "Sb 97%"}, {"frequency_cm-1": 213, "symmetry": "A1", "allowed_in": "Raman and infrared", "gruneisen_parameter": 1.25, "slope_cm-1_per_GPa": 4.7, "kinetic_energy_and_motion": "Ga 78%, Sb 21%; stretches Ga–Sb"}, {"frequency_cm-1": 217, "symmetry": "E", "allowed_in": "Raman and infrared", "gruneisen_parameter": 1.36, "slope_cm-1_per_GPa": 5.2, "kinetic_energy_and_motion": "Ga 63%, Sb 37%; stretches Ga–Sb"}, {"frequency_cm-1": 320, "symmetry": "E", "allowed_in": "Raman and infrared", "gruneisen_parameter": 1.21, "slope_cm-1_per_GPa": 6.8, "kinetic_energy_and_motion": "Al 82%, Sb 18%; stretches Al–Sb"}, {"frequency_cm-1": 324, "symmetry": "A1", "allowed_in": "Raman and infrared", "gruneisen_parameter": 1.17, "slope_cm-1_per_GPa": 6.7, "kinetic_energy_and_motion": "Al 90%; stretches Al–Sb"}], "bulk_modulus_GPa": 57, "percent_change_of_axes_for_1_percent_of_volume": {"a": 0.34, "c": 0.33}}, "structure": {"cell": {"a": 4.338, "c": 21.234}, "sites": [["Ga", "3a", 0, 0, 0], ["Al", "3a", 0, 0, 0.4997], ["Sb", "3a", 0, 0, 0.1246], ["Sb", "3a", 0, 0, 0.6253]], "relaxed_in": "r²SCAN+rVV10", "starting_structure": "a calculated one from the Materials Project"}, "ground_state": {"method": "r²SCAN+rVV10", "program": "dft", "energy_above_hull_meV_per_atom": 3, "magnetic_order": "none"}, "notes_on_the_results": {"notes": ["A separate calculation of its harmonic spectrum, by frozen waves, found no imaginary mode at its own wavevectors."]}, "run_times": {"this_property": ["r²SCAN+rVV10 relaxation in a fixed cell, 5 runs (4 atoms, 392 k-points): from 11 s (1 step) to 21 s (4 steps) on 4 vCPUs (AMD EPYC), summing to 80 s.", "r²SCAN+rVV10 finite-difference Γ-point phonons with their ground state, 4 runs (4 atoms): from 26 s (392 k-points) to 69 s (1,372 k-points) on 16 vCPUs (AMD EPYC), summing to 3.8 min.", "Together these used 66 vCPU-minutes."]}}